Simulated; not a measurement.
{"series": "Ions by the loss of NMe2 from HfMe(NMe2)ₙ, in the gas", "what_changes": "the number of NMe2 ligands, n", "about": "These values are gathered from the members' own records, and the series may have further members that aren't given here. A pair of members is compared in the methods that have both. The methods disagree on it if two put it in opposite orders, each by more than any stated margin, and it's otherwise too close to tell if one is within that margin. Signs are counted likewise. A percentage is null where the mean size is within the margin. Agreement between methods doesn't show that they're right.", "quantities": [{"quantity": "the threshold at 0 K of dissociative attachment, with the electron on what is lost, in eV", "methods_and_checks": ["A threshold is the least energy that an electron has to bring for the parts at rest, with no barrier or resonance calculated, and a negative one means that the step gives out energy. Single points in PySCF, in a triple-zeta basis with diffuse functions (quadruple zeta for CCSD(T)), on ωB97X-D3(BJ) structures, with a shared spin–orbit shift and, unless the value is vertical, zero-point energy. A member may never have been made. Each ion has the lowest form that any start reached. Other isomers weren't searched for, and may lie lower. Thresholds of attachment aren't checked against measurements."], "members": [{"member": "e⁻ + HfMe(NMe2) → HfMe + NMe2⁻", "ωB97M-V": 3.46, "PBE0-D3(BJ)": 3.49, "r²SCAN-D4": 3.5, "B2GP-PLYP-D3(BJ)": 3.66, "CCSD(T)": 3.59}, {"member": "e⁻ + HfMe(NMe2)2 → HfMe(NMe2) + NMe2⁻", "ωB97M-V": 3.31, "PBE0-D3(BJ)": 3.51, "r²SCAN-D4": 3.53, "B2GP-PLYP-D3(BJ)": 3.45}], "agreement": {"margin": 0.05, "all methods": {"on_each_member's_sign": {"agree": 2, "disagree": 0}, "on_each_pair's_order": {"agree": 0, "disagree": 0, "too_close_to_tell": 1}}, "PBE0-D3(BJ) against ωB97M-V": {"on_each_member's_sign": {"agree": 2, "disagree": 0}, "on_each_pair's_order": {"agree": 0, "disagree": 0, "too_close_to_tell": 1}, "mean_difference": 0.115, "mean_absolute_difference_as_percent_of_the_mean_size": 3.4, "mean_absolute_difference_in_changes_between_members_as_percent_of_their_mean_size": 113.3}, "r²SCAN-D4 against ωB97M-V": {"on_each_member's_sign": {"agree": 2, "disagree": 0}, "on_each_pair's_order": {"agree": 0, "disagree": 0, "too_close_to_tell": 1}, "mean_difference": 0.13, "mean_absolute_difference_as_percent_of_the_mean_size": 3.8, "mean_absolute_difference_in_changes_between_members_as_percent_of_their_mean_size": 120.0}, "B2GP-PLYP-D3(BJ) against ωB97M-V": {"on_each_member's_sign": {"agree": 2, "disagree": 0}, "on_each_pair's_order": {"agree": 1, "disagree": 0}, "mean_difference": 0.17, "mean_absolute_difference_as_percent_of_the_mean_size": 5.0, "mean_absolute_difference_in_changes_between_members_as_percent_of_their_mean_size": 40.0}}}, {"quantity": "the threshold at 0 K of dissociative ionisation, in eV", "methods_and_checks": ["A threshold is the least energy that an electron has to bring for the parts at rest, with no barrier or resonance calculated, and a negative one means that the step gives out energy. Single points in PySCF, in a triple-zeta basis with diffuse functions (quadruple zeta for CCSD(T)), on ωB97X-D3(BJ) structures, with a shared spin–orbit shift and, unless the value is vertical, zero-point energy. A member may never have been made. Each ion has the lowest form that any start reached. Other isomers weren't searched for, and may lie lower. The check that follows covers only the members that are marked as within it. On 16 measured thresholds of dissociative ionisation (of halomethanes, three hydrides and three carbonyls), ωB97M-V is off by a mean of 0.25 eV (2.1%), which passes the limit of 3% that was set beforehand, as do its trends."], "members": [{"member": "e⁻ + HfMe(NMe2) → HfMe⁺ + NMe2 + 2 e⁻", "note": "In ωB97M-V, HfMe⁺ is a mixture of spins (⟨S²⟩ is 0.33, against 0.00 for a pure singlet), and no energy is corrected for that.", "ωB97M-V": 10.3, "PBE0-D3(BJ)": 10.23, "r²SCAN-D4": 10.2, "B2GP-PLYP-D3(BJ)": 10.49, "CCSD(T)": 10.57}, {"member": "e⁻ + HfMe(NMe2)2 → HfMe(NMe2)⁺ + NMe2 + 2 e⁻", "ωB97M-V": 9.97, "PBE0-D3(BJ)": 9.83, "r²SCAN-D4": 9.83, "B2GP-PLYP-D3(BJ)": 9.97}], "agreement": {"margin": 0.05, "all methods": {"on_each_member's_sign": {"agree": 2, "disagree": 0}, "on_each_pair's_order": {"agree": 1, "disagree": 0}}, "PBE0-D3(BJ) against ωB97M-V": {"on_each_member's_sign": {"agree": 2, "disagree": 0}, "on_each_pair's_order": {"agree": 1, "disagree": 0}, "mean_difference": -0.105, "mean_absolute_difference_as_percent_of_the_mean_size": 1.0, "mean_absolute_difference_in_changes_between_members_as_percent_of_their_mean_size": 21.2}, "r²SCAN-D4 against ωB97M-V": {"on_each_member's_sign": {"agree": 2, "disagree": 0}, "on_each_pair's_order": {"agree": 1, "disagree": 0}, "mean_difference": -0.12, "mean_absolute_difference_as_percent_of_the_mean_size": 1.2, "mean_absolute_difference_in_changes_between_members_as_percent_of_their_mean_size": 12.1}, "B2GP-PLYP-D3(BJ) against ωB97M-V": {"on_each_member's_sign": {"agree": 2, "disagree": 0}, "on_each_pair's_order": {"agree": 1, "disagree": 0}, "mean_difference": 0.095, "mean_absolute_difference_as_percent_of_the_mean_size": 0.9, "mean_absolute_difference_in_changes_between_members_as_percent_of_their_mean_size": 57.6}}}, {"quantity": "the threshold at 0 K of dissociative attachment, with the electron on what remains, in eV", "methods_and_checks": ["A threshold is the least energy that an electron has to bring for the parts at rest, with no barrier or resonance calculated, and a negative one means that the step gives out energy. Single points in PySCF, in a triple-zeta basis with diffuse functions (quadruple zeta for CCSD(T)), on ωB97X-D3(BJ) structures, with a shared spin–orbit shift and, unless the value is vertical, zero-point energy. A member may never have been made. Each ion has the lowest form that any start reached. Other isomers weren't searched for, and may lie lower. Thresholds of attachment aren't checked against measurements."], "members": [{"member": "e⁻ + HfMe(NMe2) → HfMe⁻ + NMe2", "ωB97M-V": 3.95, "PBE0-D3(BJ)": 3.68, "r²SCAN-D4": 3.6, "B2GP-PLYP-D3(BJ)": 4.09, "CCSD(T)": 3.99}, {"member": "e⁻ + HfMe(NMe2)2 → HfMe(NMe2)⁻ + NMe2", "ωB97M-V": 3.68, "PBE0-D3(BJ)": 3.64, "r²SCAN-D4": 3.65, "B2GP-PLYP-D3(BJ)": 3.8}], "agreement": {"margin": 0.05, "all methods": {"on_each_member's_sign": {"agree": 2, "disagree": 0}, "on_each_pair's_order": {"agree": 0, "disagree": 0, "too_close_to_tell": 1}}, "PBE0-D3(BJ) against ωB97M-V": {"on_each_member's_sign": {"agree": 2, "disagree": 0}, "on_each_pair's_order": {"agree": 0, "disagree": 0, "too_close_to_tell": 1}, "mean_difference": -0.155, "mean_absolute_difference_as_percent_of_the_mean_size": 4.1, "mean_absolute_difference_in_changes_between_members_as_percent_of_their_mean_size": 85.2}, "r²SCAN-D4 against ωB97M-V": {"on_each_member's_sign": {"agree": 2, "disagree": 0}, "on_each_pair's_order": {"agree": 0, "disagree": 0, "too_close_to_tell": 1}, "mean_difference": -0.19, "mean_absolute_difference_as_percent_of_the_mean_size": 5.0, "mean_absolute_difference_in_changes_between_members_as_percent_of_their_mean_size": 118.5}, "B2GP-PLYP-D3(BJ) against ωB97M-V": {"on_each_member's_sign": {"agree": 2, "disagree": 0}, "on_each_pair's_order": {"agree": 1, "disagree": 0}, "mean_difference": 0.13, "mean_absolute_difference_as_percent_of_the_mean_size": 3.4, "mean_absolute_difference_in_changes_between_members_as_percent_of_their_mean_size": 7.4}}}]}